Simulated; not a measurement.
{"formula": "Ca2Au3Al4Si", "space_group": "P-4m2", "property": "electric field gradients and quadrupole couplings", "method": {"name": "r²SCAN", "program": "dft", "known_error": "These runs use's own PAW data, which differ from the ground state's."}, "notes": ["The gradients are for atoms at rest. Vzz is the tensor's principal value of largest size. A coupling is the size of eQVzz/h, for the isotope's tabulated quadrupole moment Q (Stone, IAEA, INDC(NDS)-0833, 2021). A site's number counts its element's sites in the structure's order.", "Spin–orbit coupling is left out, which can move the gradients at and beside Au. In our tests it moved some heavy elements' by next to nothing, and Bi's in Bi₂Se₃ by over half."], "caution": "Some of these results are doubtful; see the notes after them.", "values": {"sites": {"Ca": {"Vzz_1e21_V_per_m2": 1.56, "asymmetry": 0.4, "isotope": "43Ca", "quadrupole_coupling_size_MHz": 1.54, "highest_NQR_line_MHz": 0.324}, "Au1": {"Vzz_1e21_V_per_m2": -16.4, "asymmetry": 0.0, "Vzz_axis": "along c", "isotope": "197Au", "quadrupole_coupling_size_MHz": 217, "highest_NQR_line_MHz": 108}, "Au2": {"Vzz_1e21_V_per_m2": -4.93, "asymmetry": 0.71, "Vzz_axis": "along c (towards a neighbouring Al)", "isotope": "197Au", "quadrupole_coupling_size_MHz": 65.2, "highest_NQR_line_MHz": 35.2}, "Al1": {"Vzz_1e21_V_per_m2": -0.39, "asymmetry": 0.0, "isotope": "27Al", "quadrupole_coupling_size_MHz": 1.4, "highest_NQR_line_MHz": 0.419}, "Al2": {"Vzz_1e21_V_per_m2": -0.16, "asymmetry": 0.0, "isotope": "27Al", "quadrupole_coupling_size_MHz": 0.551, "highest_NQR_line_MHz": 0.165}, "Al3": {"Vzz_1e21_V_per_m2": -1.02, "asymmetry": 0.83, "isotope": "27Al", "quadrupole_coupling_size_MHz": 3.62, "highest_NQR_line_MHz": 0.986}, "Si": {"Vzz_1e21_V_per_m2": -4.35, "asymmetry": 0.0}}}, "structure": {"cell": {"a": 4.277, "c": 10.795}, "sites": [["Ca", "2g", 0, 0.5, 0.248], ["Au", "1a", 0, 0, 0], ["Au", "2g", 0, 0.5, 0.6345], ["Al", "1c", 0.5, 0.5, 0.5], ["Al", "1d", 0, 0, 0.5], ["Al", "2g", 0, 0.5, 0.8653], ["Si", "1b", 0.5, 0.5, 0]], "relaxed_in": "r²SCAN", "starting_structure": "a calculated one from the Alexandria database"}, "ground_state": {"method": "r²SCAN", "program": "dft", "energy_above_hull_meV_per_atom": 60, "magnetic_order": "none"}, "notes_on_the_results": {"notes": ["At Au2, a coarser mesh of k-points changes the gradient by 6%.", "By Löwdin's projections in the DFT code, Au1's d orbitals hold 9.59 electrons, and dxy + dx²−y² − (dxz + dyz)/2 − dz² is +0.01, with z along the axis of Vzz; Au2's d orbitals hold 9.56 electrons, and dxy + dx²−y² − (dxz + dyz)/2 − dz² is +0.02, with z along the axis of Vzz. These counts move charge from anions to cations, so they compare only between sites with like neighbours, and to about 0.03 electron. A positive imbalance makes Vzz more positive, but uneven p orbitals, which aren't counted, often outweigh it.", "The gradient at Au1 and Au2 is less sure than the known error says. Those of linear gold(I) were 11 to 38% too small, and those of square-planar gold(III) up to 1.9 mm/s off, most of all where the measured one is near zero.", "At Ca, Al1, Al2, Al3 and Si, a coarser mesh of k-points may change the gradient by up to a quarter, or by 0.04 × 10²¹ V/m² where it is small.", "Where the asymmetry is near 1, Vzz's sign and axis say little."]}, "run_times": {"this_property": ["r²SCAN single point with electric field gradients (10 atoms, 1,960 k-points): 2.9 min on 4 vCPUs (Intel Xeon).", "r²SCAN single point with electric field gradients on a coarser k-mesh as a check (10 atoms, 968 k-points): 44 s on 4 vCPUs (Intel Xeon).", "r²SCAN single point (10 atoms, 432 k-points): 25 s on 4 vCPUs (AMD EPYC).", "Together these used 16 vCPU-minutes."]}}